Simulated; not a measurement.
{"defect": "interstitial Si", "place": "1.2 Å into the Si from interface 1, Si(001) under Si₄O₅N₂", "stack": "Si₄O₅N₂ on Si(001)", "series": ["interstitial Si in a stack of Si₄O₅N₂ on Si(001), by its depth at interface 1, Si(001) under Si₄O₅N₂"], "model": "The clean cell has 236 atoms and is 11.5 × 11.5 Å in the plane. It repeats 18 Å of Si and 11 Å of amorphous Si₄O₅N₂, with no vacuum. In the plane the Si has r²SCAN's lattice constant (a = 5.444 Å). The film is one small, fully bonded network of about 2.4 g/cm³, which stands in for the glass. The channel's atoms with one, two and three bonds to O or N number 4, 4 and 1 at interface 1, and 4, 5 and 3 at interface 2. The cell is one of 48 networks that were annealed by switching bonds under a model of springs, with six H atoms on chosen sorts of site. The learned potential PET-MAD relaxed the lowest, and r²SCAN chose among eight for a low energy, a clean gap, a small field in the channel and a usual density. The cell was aged until 47 anneals and pushes with PET-MAD proposed nothing that r²SCAN put 0.01 eV lower. r²SCAN then relaxed its atoms and its period. A real interface has many local structures, and this is only one.", "method": "Plane-wave PAW DFT in our DFT code, with waves that fade out about a cutoff of 510 eV and end at 561, the one k-point (¼, ¼, ¼) and 0.01 eV of Gaussian smearing. The meta-GGA r²SCAN and the screened hybrid HSE06 each relaxed all the atoms, at a fixed lattice. The learned potential PET-MAD, which knows no charge, relaxed 78 starts near this site and proposed 32 forms. Rough neutral single points, and then the relaxed states' orbitals, suggested which charges could be stable with the Fermi level between about -1.6 and 2.7 eV on HSE06's scale below. No charge past ±4 was tried, nor past ±2 in a cell that differs from the clean one only by an O atom or an added H. r²SCAN relaxed the likeliest forms, and some that were built by rule, with the charge +2, +1 or 0. In each charge that it held, it also relaxed any new form among the lowest two that another learned potential found from those forms and 32 or more distortions. That search had two rounds, whose starts and forms are counted together, repeats included. The second had more and other distortions, and handed up to twice as many forms to r²SCAN. HSE06 relaxed the lowest of them and further starts, with the charge +2, +1 or 0. Each charge's lowest state was then solved again, in every functional, with a free spin and a search for lower electronic states. A charge counts only if it stays at the defect. Its periodic images are removed by this study's own solution of Komsa and Pasquarello's model, with a Gaussian charge and a fitted dipole between layers of calculated permittivity, lined up at the far atoms. As a check, HSE06 relaxed each state again in a cell of twice the area, without that search. A layer's band edges are calculated apart, in the same functional on a k-mesh, and lined up by the potential at its inner atoms. They are the bulk material's, and lack a thin layer's confinement, though a monolayer's are those of the lone sheet. A crystal's have r²SCAN's shift from spin–orbit coupling, which nothing else has, and a glass's lie in the tails of its bands. No energy has vibrations or temperature.", "known_errors": "Against 10 measured levels of dangling bonds at Si and SiC under SiO₂, HSE06 was 0.58 eV off on average (28% of the gap). That failed our check, as it did no better between like cases than predicting no change. On Si its +1/0 levels were on average 0.31 eV too low (28%), and its 0/−1 levels 0.13 eV too high (12%). On SiC those of a C adatom over a second-layer C, which may not be the measured centre, were 2.01 eV too high (62%). Against 46 measured levels of main-group defects in bulk crystals, placed in the middle of such stacks' channels, HSE06 gave a value for 43, and was 0.13 eV off on average (7% of the gap). That missed our marks, but beat predicting no change between like cases. Against 24 measured levels of transition metals placed likewise, HSE06 was 0.18 eV off on average (13% of the gap). That passed our check. Against 9 measured levels in insulators, which are less surely assigned, HSE06 gave a value for 7, and was 0.54 eV off on average (8% of the insulator's calculated gap), mostly too low. That missed our marks, but beat predicting no change between like cases. Against 36 measured valence offsets at insulators, HSE06 was 0.73 eV off on average (36% of their size), mostly too low. That missed our marks, but beat predicting no change between like cases. HSE06's isotropic hyperfine couplings were a median of 22% from 9 measured ones. That missed our marks, but beat predicting no change between like cases. A 4×4 k-mesh moved r²SCAN's formation energies of seven defects by up to 0.03 eV (about 1%) in a stack on Si that is 12 Å wide, and a Si vacancy's by 0.18 eV (about 5%) in one of 11 Å. The search for forms had one round unless the method says two, and it can miss a lower one, above all in a glass. After one round, a harder search put some charge over 0.1 eV lower in r²SCAN in 18 of 70 random defects, by 0.55 eV on average (19% of those formation energies) and up to 1.3. After two, a third round did so in 8 of 50 others, by 0.47 eV on average (23% of those formation energies) and up to 1.0. A state with fewer than two unpaired electrons had our DFT code's light search for lower electronic states, and its standard one lowered none of 180 such states. In 139 defects, VASP's r²SCAN levels on the same structures differed by 0.02 eV on average (0.8% of the first layer's HSE06 gap).", "conventions": "Edges, levels and orbitals count from each functional's own valence edge of Si, where that layer comes nearest to the defect. A formation energy has the Fermi level there, and exchanges atoms with Si. A solid element has its r²SCAN structure, a dense k-mesh, and no spin unless it's Cr, Mn, Fe, Co or Ni. Atoms keep their numbers in the clean stack. The near atoms' places count from the defect's centre, with z across the layers. Each is at its periodic image nearest that, so a bond may cross the cell's edge. An IAO charge is an atom's charge in our DFT code's intrinsic atomic orbitals. A distortion includes any shift of whole layers against each other, which so small a cell can exaggerate.", "band_edges_eV": {"HSE06": {"Si": {"valence": 0.0, "conduction": 1.13}, "amorphous Si₄O₅N₂": {"valence": -2.5, "conduction": 3.51}}, "HISS": {"Si": {"valence": 0.0, "conduction": 1.41}, "amorphous Si₄O₅N₂": {"valence": -2.82, "conduction": 4.04}}, "TASK": {"Si": {"valence": 0.0, "conduction": 1.0}, "amorphous Si₄O₅N₂": {"valence": -2.38, "conduction": 4.25}}, "r²SCAN": {"Si": {"valence": 0.0, "conduction": 0.76}, "amorphous Si₄O₅N₂": {"valence": -2.1, "conduction": 2.94}}, "G₀W₀ from HSE06, in the bulk crystal, on HSE06's scale, with no like correction to the defect's levels": {"known_error": "G₀W₀'s edges aren't shown to be better than the hybrids'. It has no vertex terms or vibrations, its gap of Si is 1.41 eV, or 26% over the 1.12 measured at room temperature, and a start from r²SCAN made seven crystals' gaps 6 to 15% narrower.", "Si": {"valence": -0.55, "conduction": 0.86}}}, "lowest held charges as the Fermi level rises through the gap of Si": {"HSE06": ["+2", "0"], "HISS": ["+2", "0"], "TASK": ["+1", "0"], "r²SCAN": ["+2", "0"]}, "charge_transition_levels": [{"charges": "+2/+1", "eV": {"HSE06": 0.43, "HISS": 0.72, "TASK": -0.02, "r²SCAN": 0.12}, "against Si": {"in the gap": ["HSE06", "HISS", "r²SCAN"], "under the valence edge": ["TASK"]}, "in_HSE06": {"both_charges_can_be_the_lowest": false, "mass_weighted_distortion_angstrom_root_u": 12.6, "note": "The two charges differ in their bonds, so the distortion and any relaxation energy include that rebonding, which may have a barrier.", "from the edges of Si, eV": {"over_valence": 0.43, "under_conduction": 0.69}, "from the edges of amorphous Si₄O₅N₂, eV": {"over_valence": 2.93, "under_conduction": 3.07}, "at the fixed atoms of charge +2": {"vertical_level_eV": 0.81, "relaxation_energy_eV": 0.38}, "eV in a cell of twice the area": 0.4}}, {"charges": "+2/0", "eV": {"HSE06": 0.37, "HISS": 0.61, "TASK": 0.06, "r²SCAN": 0.11}, "against Si": {"in the gap": ["HSE06", "HISS", "TASK", "r²SCAN"]}, "in_HSE06": {"both_charges_can_be_the_lowest": true, "mass_weighted_distortion_angstrom_root_u": 13.1, "note": "The two charges differ in their bonds, so the distortion and any relaxation energy include that rebonding, which may have a barrier.", "from the edges of Si, eV": {"over_valence": 0.37, "under_conduction": 0.76}, "from the edges of amorphous Si₄O₅N₂, eV": {"over_valence": 2.86, "under_conduction": 3.14}, "eV in a cell of twice the area": 0.33}}, {"charges": "+1/0", "eV": {"HSE06": 0.3, "HISS": 0.49, "TASK": 0.13, "r²SCAN": 0.11}, "against Si": {"in the gap": ["HSE06", "HISS", "TASK", "r²SCAN"]}, "in_HSE06": {"both_charges_can_be_the_lowest": false, "mass_weighted_distortion_angstrom_root_u": 1.1, "from the edges of Si, eV": {"over_valence": 0.3, "under_conduction": 0.82}, "from the edges of amorphous Si₄O₅N₂, eV": {"over_valence": 2.8, "under_conduction": 3.2}, "at the fixed atoms of charge +1": {"vertical_level_eV": 0.4, "relaxation_energy_eV": 0.09}, "at the fixed atoms of charge 0": {"vertical_level_eV": 0.21, "relaxation_energy_eV": 0.09}, "eV in a cell of twice the area": 0.26}}], "U = E(q+1) + E(q−1) − 2E(q), in eV, by q": {"+1": {"HSE06": -0.13, "HISS": -0.23, "TASK": 0.15, "r²SCAN": 0.0}}, "charge_states": [{"charge": "+2", "formation_energy_eV": {"HSE06": 2.29, "HISS": 2.22, "r²SCAN": 2.77}, "in_HSE06": {"net_spin_moment_mu_B": 0, "atoms": [{"atom": "Si237", "bonds_angstrom": {"O224": 1.792, "N131": 1.906, "Si101": 2.434}, "bond_angles_degrees": [95.7, 97.3, 102.6], "iao_charge": 0.65}], "new_bonds_angstrom": {"Si101–Si237": 2.43, "N131–Si237": 1.91, "O224–Si237": 1.79}, "largest_move_of_a_host_atom_angstrom": {"within 5 Å": 0.22, "beyond": 0.23}, "included_correction_for_periodic_images_eV": 0.35, "near_atoms_angstrom": {"Si116": [-0.23, -1.34, -0.1], "N131": [0.31, -0.63, 1.59], "Si237": [1.8, 0.26, 0.8], "Si101": [1.8, -0.95, -1.31], "O187": [-0.3, 1.89, 1.71], "Si107": [-2.17, -0.8, -1.25], "Si165": [-0.32, 0.62, 2.7], "N136": [-0.31, -2.9, 0.65], "Si178": [0.16, -2.33, 2.16], "Si117": [0.0, 3.15, 0.69], "Si91": [1.76, 1.1, -2.47], "Si96": [-2.08, 1.3, -2.29], "Si103": [1.7, 2.92, -0.97], "O224": [3.2, -0.61, 1.5], "N126": [-1.87, 0.26, 3.24], "Si108": [-2.03, 3.19, -0.74], "Si88": [-0.21, 1.14, -3.75]}}, "change of HSE06's formation energy in a cell of twice the area, eV": 0.03, "higher_forms_without_the_electronic_search": {"r²SCAN": [{"eV_higher": 0.23, "net_spin_moment_mu_B": 0, "new_bonds_angstrom": {"Si101–Si237": 2.38, "Si110–Si237": 2.23, "N131–Si237": 1.82, "O224–Si237": 1.6}, "broken_bonds_angstrom": {"Si110–O224": 3.12}}, {"eV_higher": 0.4, "net_spin_moment_mu_B": 0, "new_bonds_angstrom": {"Si91–Si237": 2.5, "Si94–Si237": 2.46}}, {"eV_higher": 0.63, "net_spin_moment_mu_B": 0, "new_bonds_angstrom": {"Si95–Si110": 2.63, "Si101–Si237": 2.5, "Si102–Si237": 2.6, "Si110–Si237": 2.53, "O224–Si237": 1.63}, "broken_bonds_angstrom": {"Si110–O224": 2.97}}, {"eV_higher": 0.71, "net_spin_moment_mu_B": 0, "new_bonds_angstrom": {"Si101–Si237": 2.59, "O224–Si237": 1.91}}]}}, {"charge": "+1", "formation_energy_eV": {"HSE06": 2.72, "HISS": 2.95, "r²SCAN": 2.89}, "in_HSE06": {"net_spin_moment_mu_B": 1, "atoms": [{"atom": "Si237", "bonds_angstrom": {"N131": 1.745, "Si116": 2.472, "Si101": 2.486, "Si107": 2.618}, "bond_angles_degrees": [56.6, 59.8, 89.9, 102.8, 107.0, 111.7], "iao_charge": 0.38}, {"atom": "Si116", "bonds_angstrom": {"N136": 1.727, "Si107": 2.415, "Si237": 2.472, "Si101": 2.472, "Si92": 2.591}, "iao_charge": 0.56, "iao_charge_in_the_clean_stack": 0.85}, {"atom": "N131", "bonds_angstrom": {"Si178": 1.717, "Si165": 1.724, "Si237": 1.745}, "bond_angles_degrees": [111.1, 120.5, 125.3], "iao_charge": -1.09, "iao_charge_in_the_clean_stack": -1.15}], "new_bonds_angstrom": {"Si92–Si116": 2.59, "Si101–Si237": 2.49, "Si107–Si237": 2.62, "Si116–Si237": 2.47, "N131–Si237": 1.74}, "broken_bonds_angstrom": {"Si116–N131": 3.02}, "largest_move_of_a_host_atom_angstrom": {"within 5 Å": 1.25, "beyond": 0.16}, "hirshfeld_spins": {"Si116": 0.24, "Si83": 0.09, "Si92": 0.07, "Si86": 0.05}, "hyperfine_couplings_MHz": [{"atom": "Si116", "isotope": "Si-29", "isotropic": -656.9, "principal_values": [-724.8, -624.5, -621.4]}, {"atom": "Si83", "isotope": "Si-29", "isotropic": -96.1, "principal_values": [-125.2, -81.7, -81.3]}, {"atom": "Si86", "isotope": "Si-29", "isotropic": -38.8, "principal_values": [-54.4, -31.7, -30.4]}, {"atom": "Si101", "isotope": "Si-29", "isotropic": -40.3, "principal_values": [-52.6, -34.5, -33.8]}], "localised_orbitals": [{"eV": 0.36, "spin": "down", "filling": 0.0, "share_on_the_near_atoms": 0.42, "largest_shares": {"Si116": 0.21, "Si83": 0.08, "Si92": 0.06, "Si86": 0.05}}], "included_correction_for_periodic_images_eV": 0.06, "near_atoms_angstrom": {"Si237": [0.02, 0.07, 0.02], "N131": [0.11, -0.57, 1.64], "Si116": [-0.21, -2.22, -0.86], "Si101": [1.87, -0.96, -1.27], "Si107": [-2.11, -0.78, -1.23], "O187": [-0.23, 1.97, 1.89], "Si165": [-0.3, 0.64, 2.81], "Si178": [0.06, -2.23, 2.06], "N136": [-0.35, -3.07, 0.64], "Si117": [0.04, 3.11, 0.75], "Si91": [1.8, 1.08, -2.45], "Si96": [-2.09, 1.28, -2.32], "Si103": [1.72, 2.9, -0.94], "O224": [3.31, -0.53, 1.44], "Si108": [-2.02, 3.12, -0.7], "N126": [-1.89, 0.32, 3.32], "Si88": [-0.18, 1.12, -3.73], "Si92": [1.64, -2.98, -2.51]}}, "change of HSE06's formation energy in a cell of twice the area, eV": 0.0, "higher_forms_without_the_electronic_search": {"HSE06": [{"eV_higher": 0.15, "net_spin_moment_mu_B": 1, "new_bonds_angstrom": {"Si94–Si237": 2.4, "Si102–Si237": 2.48, "Si104–Si237": 2.61, "Si112–Si237": 2.63}}, {"eV_higher": 0.23, "net_spin_moment_mu_B": 1, "new_bonds_angstrom": {"Si101–Si237": 2.39, "N131–Si237": 1.93, "O224–Si237": 1.81}}], "r²SCAN": [{"eV_higher": 0.11, "net_spin_moment_mu_B": 1, "new_bonds_angstrom": {"Si94–Si237": 2.39, "Si102–Si237": 2.46, "Si104–Si237": 2.56, "Si112–Si237": 2.59}}, {"eV_higher": 0.27, "net_spin_moment_mu_B": 1, "new_bonds_angstrom": {"Si91–Si237": 2.53, "Si101–Si237": 2.47, "Si103–Si237": 2.42, "Si112–Si237": 2.61}}, {"eV_higher": 0.32, "net_spin_moment_mu_B": 1, "new_bonds_angstrom": {"Si101–Si237": 2.51, "Si102–Si237": 2.62, "Si110–Si237": 2.49, "O224–Si237": 1.64}, "broken_bonds_angstrom": {"Si110–O224": 2.99}}]}}, {"charge": "0", "formation_energy_eV": {"HSE06": 3.02, "HISS": 3.44, "r²SCAN": 3.0}, "in_HSE06": {"net_spin_moment_mu_B": 0, "atoms": [{"atom": "Si237", "bonds_angstrom": {"N131": 1.755, "Si101": 2.446, "Si116": 2.504, "Si107": 2.551}, "bond_angles_degrees": [58.1, 61.4, 91.4, 104.8, 108.5, 113.2], "iao_charge": 0.32}, {"atom": "Si116", "bonds_angstrom": {"N136": 1.744, "Si107": 2.454, "Si237": 2.504, "Si101": 2.529, "Si92": 2.576}, "iao_charge": 0.37, "iao_charge_in_the_clean_stack": 0.85}, {"atom": "N131", "bonds_angstrom": {"Si178": 1.713, "Si165": 1.715, "Si237": 1.755}, "bond_angles_degrees": [112.6, 121.0, 123.3], "iao_charge": -1.1, "iao_charge_in_the_clean_stack": -1.15}], "new_bonds_angstrom": {"Si92–Si116": 2.58, "Si101–Si237": 2.45, "Si107–Si237": 2.55, "Si116–Si237": 2.5, "N131–Si237": 1.76}, "broken_bonds_angstrom": {"Si116–N131": 3.09}, "largest_move_of_a_host_atom_angstrom": {"within 5 Å": 1.35, "beyond": 0.2}, "localised_orbitals": [{"eV": 0.24, "spin": "both", "filling": 1.0, "share_on_the_near_atoms": 0.4, "largest_shares": {"Si116": 0.21, "Si83": 0.08, "Si92": 0.06, "Si237": 0.05}}], "included_correction_for_periodic_images_eV": 0.0, "near_atoms_angstrom": {"Si237": [0.0, 0.0, 0.0], "N131": [0.09, -0.58, 1.65], "Si101": [1.86, -0.96, -1.27], "Si116": [-0.22, -2.34, -0.87], "Si107": [-2.09, -0.79, -1.22], "O187": [-0.24, 1.98, 1.91], "Si165": [-0.3, 0.63, 2.8], "Si178": [0.04, -2.24, 2.07], "Si117": [0.04, 3.08, 0.73], "N136": [-0.39, -3.1, 0.69], "Si91": [1.81, 1.07, -2.44], "Si96": [-2.09, 1.27, -2.31], "Si103": [1.72, 2.9, -0.96], "O224": [3.32, -0.53, 1.45], "Si108": [-2.01, 3.11, -0.7], "N126": [-1.89, 0.33, 3.33], "Si88": [-0.18, 1.11, -3.72], "Si92": [1.66, -2.95, -2.52]}}, "change of HSE06's formation energy in a cell of twice the area, eV": -0.04, "higher_forms_without_the_electronic_search": {"HSE06": [{"eV_higher": 0.2, "net_spin_moment_mu_B": 0, "new_bonds_angstrom": {"Si94–Si237": 2.3, "Si102–Si237": 2.34, "Si104–Si237": 2.54}, "broken_bonds_angstrom": {"Si94–Si102": 2.73}}], "r²SCAN": [{"eV_higher": 0.13, "net_spin_moment_mu_B": 0, "new_bonds_angstrom": {"Si94–Si237": 2.31, "Si102–Si237": 2.35, "Si104–Si237": 2.5}}, {"eV_higher": 0.27, "net_spin_moment_mu_B": 0, "new_bonds_angstrom": {"Si101–Si237": 2.42, "Si116–Si237": 2.27, "N131–Si237": 1.79}, "broken_bonds_angstrom": {"Si116–N131": 2.87}}, {"eV_higher": 0.45, "net_spin_moment_mu_B": 0, "new_bonds_angstrom": {"Si91–Si237": 2.4, "Si101–Si237": 2.46, "Si103–Si237": 2.37, "Si112–Si237": 2.55}}, {"eV_higher": 0.58, "net_spin_moment_mu_B": 0, "new_bonds_angstrom": {"Si95–Si110": 2.57, "Si101–Si237": 2.48, "Si102–Si237": 2.56, "Si110–Si237": 2.48, "O224–Si237": 1.64}, "broken_bonds_angstrom": {"Si110–O224": 3.09}}, {"eV_higher": 0.7, "net_spin_moment_mu_B": 0, "new_bonds_angstrom": {"Si92–Si116": 2.58, "Si101–Si237": 2.36, "N131–Si237": 1.75, "O224–Si237": 1.92}, "broken_bonds_angstrom": {"Si116–N131": 3.15}}]}}], "agreement_of_the_functionals": {"formation_energies_of_one_sign": "3 of 3"}, "run_times": ["r²SCAN relaxation in our DFT code, 31 runs (236 to 237 atoms): 60 to 553 s each on 16 vCPUs (AMD EPYC, AMD EPYC 9755, Intel Xeon).", "search of the defect's forms with the learned potential PET-MAD, 2 runs (237 atoms): 409 to 486 s each on 16 vCPUs (AMD EPYC).", "r²SCAN single point with a search for lower states in our DFT code, 6 runs (236 to 237 atoms): 93 to 385 s each on 16 vCPUs (AMD EPYC, Intel Xeon, Intel Xeon 6975P-C).", "r²SCAN rough single points on the proposed forms in our DFT code, 7 runs (237 atoms): 62 to 361 s each on 16 vCPUs (AMD EPYC, AMD EPYC 9755, Intel Xeon).", "relaxations with a learned potential, and not DFT, 6 runs (237 atoms): 6 to 9 s each on one shared H100.", "HSE06 relaxation in our DFT code (236 atoms): 245 s on 16 vCPUs (AMD EPYC).", "HSE06 single point with a search for lower states in our DFT code (236 atoms): 29 s on one H200.", "HSE06 relaxation in our DFT code, 9 runs (237 to 473 atoms): 14 to 61 s each on one H100.", "HSE06 single point with a search for lower states in our DFT code, 6 runs (237 atoms): 30 to 38 s each on one H100.", "HISS single point with a search for lower states in our DFT code, 3 runs (237 atoms): 43 to 46 s each on one H100.", "HISS single point with a search for lower states in our DFT code (236 atoms): 48 s on one H200.", "TASK single point with a search for lower states in our DFT code, 3 runs (237 atoms): 11 to 13 s each on one H100.", "TASK single point with a search for lower states in our DFT code (236 atoms): 90 s on 16 vCPUs (AMD EPYC).", "r²SCAN relaxation in our DFT code (236 atoms): 13 s on one H100.", "HSE06 relaxation in our DFT code (472 atoms): 36 s on one H200."]}